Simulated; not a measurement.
{"formula": "Sr4EuCl10", "space_group": "I4/mmm", "property": "magnetic ordering temperature, exchange couplings and magnons", "method": {"name": "r²SCAN+U (U = 5.4 eV on Eu) linear response, with a classical Monte Carlo", "program": "The DFT code and UppASD 6.0.2", "known_error": "It gave 0.5 to 2.9 times the measured one, and came within a quarter for none."}, "notes": ["These values belong to the calculated collinear order, which may well not be the real one, and another order would have others.", "The spins are turned slightly, with all the electrons free to relax, and the energy is mapped on E = −Σ J e·e over pairs of unit vectors, so a positive J favours parallel spins.", "The Curie–Weiss temperature is much rougher than an ordering temperature, and can have the wrong sign where couplings compete.", "A coupling's neighbours are the number of such pairs that an atom of its first site has, on average.", "With the same couplings, quantum spins S would have mean-field and Curie–Weiss temperatures (S + 1)/S times as large as these classical ones.", "The model leaves out the spins' dipolar energy, which matters where they order at a few kelvin.", "With a U the couplings and magnons may still be too strong. Classical spins order too low, which can hide that in the temperature.", "The remaining notes are on the crystal's structure and ground state.", "r²SCAN can make the volume of a compound of divalent Eu 5% too small.", "r²SCAN puts europium's filled 4f states too high, so the real gap may be much wider than r²SCAN's.", "r²SCAN+rVV10 can choose the wrong magnetic order, or give one to a crystal that really has none."], "caution": "Some of these results are doubtful; see the notes after them.", "values": {"curie_temperature_K": 0.67, "mean_field_temperature_K": 1.6, "curie_weiss_temperature_K": 1.6, "model_keeps_the_order": true, "magnon_bandwidth_meV": 0.25, "mean_spins_with_what_they_induce_μB": {"Eu": 7.0}, "chief_couplings": [{"pair": "Eu–Eu", "distance_Å": 4.91, "neighbours": 4, "J_meV": 0.11}]}, "structure": {"cell": {"a": 4.907, "c": 34.7}, "sites": [["Sr", "4e", 0, 0, 0.1999], ["Sr", "4e", 0, 0, 0.4004], ["Eu", "2a", 0, 0, 0], ["Cl", "4d", 0, 0.5, 0.25], ["Cl", "8g", 0, 0.5, 0.0495], ["Cl", "8g", 0, 0.5, 0.1498]], "relaxed_in": "r²SCAN+rVV10", "starting_structure": "a guess, made by putting other elements into another crystal's structure, and relaxing or resizing it with learned potentials"}, "ground_state": {"method": "r²SCAN+rVV10", "program": "dft", "energy_above_hull_meV_per_atom": 12, "magnetic_order": "ferromagnetic", "kind_of_order_is_decided_in_this_method": false}, "notes_on_the_results": {"notes": ["Europium's couplings are weak, so they can be sensitive to the PAW data, to the U, and to the orbitals on which that acts, which here are orthogonalised pseudo-atomic ones.", "In this calculation it is an insulator.", "All of one atom's couplings add up to: Eu +0.42 meV. The model fades them out between 7 and 14 Å, and each sum is of the faded ones, though the chief couplings are given whole.", "In the model this order is stable against every small turn, so no spiral, canting or other order lies lower.", "In one direction its order has next to no stiffness, since its layers or chains are hardly coupled or since couplings cancel, and a lone layer or chain of such spins never quite orders. So the Monte Carlo's figure is only an estimate: the temperature at which the order spreads across the finite sample that was simulated, or across one of its layers. Whether and where the real crystal orders would depend on its anisotropy and on quantum fluctuations, which are left out.", "The magnons are from linear spin-wave theory without anisotropy, and some spins twist almost freely, at least in one direction, so no stiffness is given for the long waves.", "The response is on a k-mesh of 49 points, with a smearing of 0.05 eV.", "The remaining notes are on the crystal's structure and ground state.", "The magnetic order is undecided, since the lowest states are too close to rank with confidence."]}, "run_times": {"this_property": ["r²SCAN+U single point (15 atoms, 49 k-points, spin-polarised, light settings): 26 s on 4 vCPUs (Intel Xeon).", "r²SCAN+U single point with exchange couplings (15 atoms, 49 k-points, spin-polarised): 7.1 min on 4 vCPUs (Intel Xeon).", "UppASD, classical Heisenberg Monte Carlo temperature scan with the model's ground state and spin waves (1 spin and 12 couplings per cell, supercells of some thousands of spins): 3.1 min on 2 vCPUs (AMD EPYC).", "Together these used 36 vCPU-minutes."]}}